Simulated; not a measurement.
{"series": "MoOCl4* → MoOCl3* + Cl* on Mo(321)", "what_changes": "the layer that covers the face", "about": "These values are gathered from the members' own records, and the series may have further members that aren't given here. A pair of members is compared in the methods that have both. The methods disagree on it if two put it in opposite orders, each by more than any stated margin, and it's otherwise too close to tell if one is within that margin. Signs are counted likewise. A percentage is null where the mean size is within the margin. Agreement between methods doesn't show that they're right.", "quantities": [{"quantity": "the top above the free molecule, in eV", "methods_and_checks": ["Plane-wave PAW DFT. rev-vdW-DF2 made the structures and vibrations, from starts that learned potentials proposed, and r²SCAN+rVV10, optB88-vdW and RPBE are single points on those structures. optB88-vdW is close kin to rev-vdW-DF2, so their agreement shows little. RPBE has no dispersion, so it binds large fragments too weakly, to the slab and to each other. A star marks what is adsorbed. Energies are electronic, with no zero-point energy unless they say so. PET-MAD ran with D3 dispersion. A covered cell keeps its whole layer, and no barrier to getting through that is counted. Against 15 barriers of small molecules on Ru, Rh, Ir and NiAl, derived from measurements (three are those of functionals that match molecular beams, one of them RPBE), the mean absolute error was 0.41 eV (46% of the mean size) in rev-vdW-DF2, 0.50 (55%) in r²SCAN+rVV10, 0.35 (39%) in optB88-vdW and 0.16 (18%) in RPBE. On average rev-vdW-DF2 put the 7 from the gas 0.56 eV (77%) too low, the 5 splittings on the surface 0.29 eV (31%) too low and the 3 recombinations 0.28 eV (22%) too high. In rev-vdW-DF2, 29 differences between them of over 0.2 eV (0.87 on average) were 58% off, and 86% had the right sign. So rev-vdW-DF2 missed our pass mark (0.2 eV and 25%, with differences under 50% off and 85% right in sign). RPBE met it. Trends between faces are barely tested. No measured case had a halogen, a precursor or a large ligand, or was on Mo or a silicide. That check is of clean faces. Among spectators only two values were checked, water's binding among O on Ru and CO's barrier to burning among O on Rh (with 0.44 of a layer, against the measured 0.5), and the mean absolute error was 0.18 eV (20% of the mean size) in rev-vdW-DF2, 0.33 (37%) in r²SCAN+rVV10, 0.18 (21%) in optB88-vdW and 0.27 (30%) in RPBE. These are too few for a pass."], "members": [{"member": "none", "rev-vdW-DF2": -6.79, "r²SCAN+rVV10": -7.53, "optB88-vdW": -6.72, "RPBE": -4.6}, {"member": "Al*, 6 in the cell, or 5.4 a nm²", "note": "Its own record lists doubts.", "rev-vdW-DF2": -5.18, "r²SCAN+rVV10": -5.61, "optB88-vdW": -5.19, "RPBE": -2.9}, {"member": "Si*, 6 in the cell, or 5.4 a nm²", "note": "Its own record lists doubts.", "rev-vdW-DF2": -4.27, "r²SCAN+rVV10": -4.64, "optB88-vdW": -4.21, "RPBE": -2.01}, {"member": "CH3*, 8 in the cell, or 7.2 a nm²", "note": "Its own record lists doubts. ", "rev-vdW-DF2": -3.0, "r²SCAN+rVV10": -3.5, "optB88-vdW": -2.76, "RPBE": 0.51}, {"member": "CO*, 8 in the cell, or 7.2 a nm²", "note": "Its own record lists doubts. ", "rev-vdW-DF2": -4.15, "r²SCAN+rVV10": -4.48, "optB88-vdW": -4.26, "RPBE": -1.77}, {"member": "Cl*, 8 in the cell, or 7.2 a nm²", "note": "Its own record lists doubts. ", "rev-vdW-DF2": -2.71, "r²SCAN+rVV10": -3.33, "optB88-vdW": -2.44, "RPBE": 0.7}, {"member": "H*, 12 in the cell, or 10.8 a nm²", "note": "Its own record lists doubts.", "rev-vdW-DF2": -5.18, "r²SCAN+rVV10": -5.82, "optB88-vdW": -4.97, "RPBE": -2.68}, {"member": "NH*, 12 in the cell, or 10.8 a nm²", "note": "On the lowest proposed path DFT found no saddle, and its start relaxed straight to the products. Its own record lists doubts. ", "r²SCAN+rVV10": -5.65, "optB88-vdW": -4.83, "RPBE": -2.47}, {"member": "O*, 12 in the cell, or 10.8 a nm²", "note": "Its own record lists doubts. ", "rev-vdW-DF2": -2.5, "r²SCAN+rVV10": -2.98, "optB88-vdW": -2.46, "RPBE": -0.22}, {"member": "B*, 18 in the cell, or 16.2 a nm²", "note": "Its own record lists doubts.", "rev-vdW-DF2": -3.85, "r²SCAN+rVV10": -4.0, "optB88-vdW": -3.85, "RPBE": -2.07}]}]}